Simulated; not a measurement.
{"formula": "KY(TeO3)2", "space_group": "Pnma", "property": "relaxed structure and ground state", "method": {"name": "r²SCAN", "program": "VASP 6.6.1", "in_general": "The crystal is relaxed with density functional theory in VASP, a plane-wave PAW code, using r²SCAN, a meta-GGA functional, with spin. DFT starts from a learned potential's guess (PET-MAD or PET-OMat) where that lies near the starting structure, and from the starting structure too where the guess goes far. A few collinear magnetic orders are tried wherever a moment survives, and the relaxation keeps the starting symmetry unless such an order lowers it. All this is at 0 K, for perfectly ordered crystals, without zero-point energy, spin–orbit coupling, a Hubbard U or long-range dispersion forces. VASP gives the energies, forces and stresses, and our own optimiser moves the atoms and the cell, with the stress corrected for the finite cutoff."}, "values": {"volume_Å3_per_atom": 17.56, "density_g_per_cm3": 4.53, "formation_energy_eV_per_atom": -2.058, "cohesive_energy_eV_per_atom": 4.69, "band_gap_eV": 3.43, "least_direct_gap_eV": 3.43, "magnetic_order": "none"}, "structure": {"cell": {"a": 13.61, "b": 6.005, "c": 8.593}, "sites": [["K", "4c", 0.1278, 0.25, 0.0022], ["Y", "4c", 0.4087, 0.25, 0.7884], ["Te", "4c", 0.1975, 0.25, 0.5061], ["Te", "4c", 0.4204, 0.25, 0.2205], ["O", "4c", 0.3317, 0.25, 0.5533], ["O", "4c", 0.4794, 0.25, 0.0246], ["O", "8d", 0.0099, 0.5138, 0.8067], ["O", "8d", 0.2012, 0.0109, 0.3683]], "relaxed_in": "r²SCAN", "starting_structure": "a measured one from the Crystallography Open Database", "before_relaxation": {"space_group": "Pnma", "cell": {"a": 13.563, "b": 5.991, "c": 8.56}, "sites": [["K", "4c", 0.1296, 0.25, 0.0043], ["Y", "4c", 0.409, 0.25, 0.7878], ["Te", "4c", 0.197, 0.25, 0.5042], ["Te", "4c", 0.4202, 0.25, 0.2213], ["O", "4c", 0.3311, 0.25, 0.5528], ["O", "4c", 0.4783, 0.25, 0.0248], ["O", "8d", 0.0104, 0.5127, 0.8066], ["O", "8d", 0.2007, 0.0116, 0.3676]]}}, "measured": ["Measured at 298 K: a = 13.563 Å, b = 5.991 Å and c = 8.560 Å (Kim et al., Inorganic Chemistry, 2014; COD 4341954). The relaxed volume is 1.0% larger. In the measured cell, the relaxed fractional coordinates put every atom within 0.03 Å of its measured place."], "notes_on_the_results": {"notes": ["Relaxed KY(TeO₃)₂: space group Pnma, 40 atoms in the primitive cell, 17.56 Å³ per atom, 4.53 g/cm³", "Neighbours: K has 8 O at 2.81 to 3.08 Å [2 more O at 3.60 Å]. Y has 6 O (3 at 2.25, 2 at 2.27 and 1 at 2.28 Å) [YO₆ octahedron, angles 87 to 94°]. Te1 and Te2 have 3 O at 1.86 to 1.87 Å [TeO₃ trigonal pyramid]. O1 and O3 have 1 Te at 1.86 to 1.87 Å, 1 Y at 2.25 to 2.28 Å and 2 K at 2.81 to 3.08 Å. O2 has 1 Te at 1.87 Å and 1 Y at 2.25 Å. O4 has 1 Te at 1.86 Å, 1 Y at 2.27 Å and 1 K at 3.03 Å. The shortest K–Y distance is 3.89 Å.", "Formation energy: −2.058 eV per atom, from bcc K (space group Im-3m), hcp Y (space group P6_3/mmc, ferromagnetic in r²SCAN, unlike the real metal; the moments lower it by about 40 meV per atom), trigonal Te (space group P3_121) and O₂ molecules.", "Magnetism: no moments survive from a start with parallel spins.", "Band gap (r²SCAN): 3.43 eV, direct, at Γ."]}, "run_times": {"this_calculation": ["The learned potential PET-MAD, first guess at the structure, which DFT may not use (40 atoms): 13 s on 4 vCPUs (AMD EPYC).", "VASP, r²SCAN single point (40 atoms, 8 k-points, spin-polarised, light settings): 19 min on 4 vCPUs (Intel Xeon).", "VASP, r²SCAN single point (40 atoms, 36 k-points): 9.7 min on 16 vCPUs (AMD EPYC).", "The learned potential PET-OMat, finite-difference Hessian to precondition DFT's relaxation (40 atoms): 11 s on 4 vCPUs (Intel Xeon).", "VASP, r²SCAN relaxation (40 atoms, 8 k-points, 5 steps): 21 min on 16 vCPUs (AMD EPYC).", "VASP, r²SCAN single point with band energies (40 atoms, 18 k-points, bands at 87 k-points): 48 min on 16 vCPUs (AMD EPYC).", "Together these used 22 vCPU-hours."]}}